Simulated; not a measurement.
{"formula": "NbAl3", "space_group": "I4/mmm", "property": "relaxed structure and ground state", "method": {"name": "MS2", "program": "VASP 6.6.1", "in_general": "The crystal is relaxed with density functional theory in VASP, a plane-wave PAW code, using MS2, a meta-GGA functional, with spin. DFT starts from a learned potential's guess (PET-MAD or PET-OMat) where that lies near the starting structure, and from the starting structure too where the guess goes far. A few collinear magnetic orders are tried wherever a moment survives, and the relaxation keeps the starting symmetry unless such an order lowers it. All this is at 0 K, for perfectly ordered crystals, without zero-point energy, spin–orbit coupling, a Hubbard U or long-range dispersion forces. VASP gives the energies, forces and stresses, and our own optimiser moves the atoms and the cell, with the stress corrected for the finite cutoff. In our tests, runs on one structure settled in states up to 0.17 eV per atom apart, and volumes were up to 8% too small."}, "values": {"volume_Å3_per_atom": 15.75, "density_g_per_cm3": 4.58, "formation_energy_eV_per_atom": -0.439, "band_gap_eV": 0.0, "magnetic_order": "none"}, "structure": {"cell": {"a": 3.83, "c": 8.593}, "sites": [["Nb", "2a", 0, 0, 0], ["Al", "2b", 0, 0, 0.5], ["Al", "4d", 0, 0.5, 0.25]], "relaxed_in": "MS2", "starting_structure": "a calculated one from the Materials Project", "before_relaxation": {"space_group": "I4/mmm", "cell": {"a": 3.834, "c": 8.585}, "sites": [["Nb", "2a", 0, 0, 0], ["Al", "2b", 0, 0, 0.5], ["Al", "4d", 0, 0.5, 0.25]]}}, "notes_on_the_results": {"notes": ["Relaxed NbAl₃: space group I4/mmm, 4 atoms in the primitive cell, 15.75 Å³ per atom, 4.58 g/cm³", "Neighbours: Nb has 12 Al (4 at 2.71 and 8 at 2.88 Å) [cuboctahedron]. Al1 has 4 Nb at 2.71 Å and 8 Al at 2.88 Å [cuboctahedron]. Al2 has 8 Al (4 at 2.71 and 4 at 2.88 Å) and 4 Nb at 2.88 Å [cuboctahedron]. The shortest Nb–Nb distance is 3.83 Å.", "Formation energy: −0.439 eV per atom, from bcc Nb (space group Im-3m) and fcc Al (space group Fm-3m).", "Magnetism: no moments survive from a start with parallel spins.", "Band gap (MS2): none, as the valence and conduction bands overlap, by at least 0.29 eV. The density of states at the Fermi level, averaged over about 0.1 eV, is 0.14 per eV per atom."]}, "run_times": {"this_calculation": ["VASP, MS2 single point (4 atoms, 75 k-points, spin-polarised, light settings): 45 s on 4 vCPUs (Intel Xeon).", "The learned potential PET-OMat, finite-difference Hessian to precondition DFT's relaxation, 3 runs (4 atoms): 9 to 15 s each on 4 vCPUs (AMD EPYC), summing to 39 s.", "VASP, MS2 relaxation, 2 runs (4 atoms, 3 steps): 70 s (147 k-points) and 75 s (400 k-points) on 4 vCPUs (Intel Xeon).", "VASP, MS2 relaxation (4 atoms, 2,025 k-points, 3 steps): 2.0 min on 16 vCPUs (AMD EPYC).", "VASP, MS2 single point with band energies (4 atoms, 800 k-points, bands at 738 k-points): 9.4 min on 4 vCPUs (AMD EPYC).", "Together these used 84 vCPU-minutes."]}}